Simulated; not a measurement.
{"formula": "InTe2", "space_group": "C2/m", "property": "dielectric response", "method": {"name": "r²SCAN perturbation theory for the field, and r²SCAN+rVV10 finite displacements for the vibrations, at 0 K", "program": "dft", "known_error": "In our tests against measurements, in r²SCAN, electronic permittivities were typically 5% off (81 crystals)."}, "notes": ["HSE06, or a U, can also open a gap in a crystal that is really a metal, and an insulator's response then doesn't apply to it.", "The remaining notes are on the crystal's structure and ground state.", "The ground state's two gaps alone don't show whether spin–orbit coupling has inverted the bands."], "caution": "The crystal's structure or ground state is in some doubt; see the notes after the results.", "structure": {"cell": {"a": 7.838, "b": 4.217, "c": 11.866, "beta": 94.67}, "sites": [["In", "4i", 0.0116, 0, 0.2472], ["Te", "4i", 0.3199, 0, 0.874], ["Te", "4i", 0.3913, 0, 0.4034]], "relaxed_in": "r²SCAN+rVV10", "starting_structure": "a calculated one from the Alexandria database"}, "values": {"static_permittivity": null, "electronic_permittivity": null, "ionic_permittivity": null, "refractive_index": null, "principal_refractive_indices": null, "birefringence": null, "reflectance_below_the_gap": null, "electronic_polarisability_Å3_per_formula_unit": null, "static_permittivity_tensor": null, "electronic_permittivity_tensor": null, "born_charges_e": null, "infrared_active_frequencies_cm-1": null, "permittivity_that_each_adds": null, "other_optical_frequencies_cm-1": null, "highest_polar_longitudinal_frequency_cm-1": null}, "ground_state": {"method": "r²SCAN+rVV10", "program": "dft", "energy_above_hull_meV_per_atom": 81, "magnetic_order": "none"}, "notes_on_the_results": {"notes": ["No permittivity is given. In r²SCAN+rVV10 the crystal has no gap, so it screens a steady field completely.", "The crystal has no gap in r²SCAN+rVV10, and a separate run found one of 0.09 eV in HSE06. Band gap in HSE06, with spin–orbit coupling: 0.11 eV, against 0.09 eV without it.", "The remaining notes are on the crystal's structure and ground state.", "The ground state's bands, in r²SCAN+rVV10, touch or overlap only slightly, and that functional can close a real gap."]}}